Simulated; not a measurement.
{"formula": "KSrLaCl6", "space_group": "P-31c", "property": "orbital make-up of the electronic states", "method": {"name": "r²SCAN+rVV10, with Löwdin's projections of the states", "program": "our DFT code", "known_error": "In our tests on 61 crystals, our DFT code and VASP agreed within 0.05 eV on a centre and 1 point on a share nine times in ten, but another choice of orbitals often changes a share by 10 to 60% of itself, and typically moves a centre by 0.1 eV, or by 0.3 for an early metal's d and 0.7 for a metal's p."}, "notes": ["Our DFT code projects the states on free atoms' orbitals, made orthogonal by Löwdin's method, and our own script averages over energy, so counts and shares are approximate.", "A shell's centre is the mean energy of the middle 80% of its filled states, over all its element's atoms, and its marks are the means around their 10% and 90% points. Its count includes its share of the bonds, so a formally empty shell has one too.", "Energies are from the valence-band top, and states are counted down to −12 eV, or −17 for K 3p, La 5d and Cl 3p. A shell may have gaps between its marks, so its centre is a mean and needn't be a level. Weight in a distant band can pull a mark far out, and the centre too.", "The shares of the highest filled and the lowest empty state are means over any states that are degenerate with them. Those within 0.3 eV can differ, since a flatter band nearby can outweigh that state.", "The rest of the states lies in shells that aren't named, such as most elements' outer s, or in no orbital, as between the atoms. Most metals' empty p shells aren't projected on, so their neighbours' counts and shares take in part of that weight.", "The empty d shell of Sr is projected on for the shares, and not for the counts.", "The d shells of Sr and La are wide enough to take in part of the neighbours' states, so their weight in the filled states can be too high.", "The f shell of La is empty in the free atom, so its count is mixed in from other states, and its weight in the filled states depends much on the projection.", "r²SCAN puts the empty f levels of La too low, so their share of the lowest empty states can be too high.", "The remaining notes are on the crystal's structure and ground state.", "The gap of a halide in r²SCAN+rVV10 is typically 25 to 35% too narrow, by our tests."], "values": {"filled_shells": {"K 3p": {"electrons_per_atom": 6.0, "centre_eV": -10.79, "lower_mark_eV": -10.8, "upper_mark_eV": -10.7}, "La 5d": {"electrons_per_atom": 1.5, "centre_eV": null, "lower_mark_eV": null, "upper_mark_eV": -0.8}, "La 4f": {"electrons_per_atom": 0.2, "centre_eV": -0.55, "lower_mark_eV": -1.0, "upper_mark_eV": -0.2}, "Cl 3p": {"electrons_per_atom": 5.6, "centre_eV": -0.85, "lower_mark_eV": -1.6, "upper_mark_eV": -0.2}}, "shares_within_0.3_eV_of_the_valence_band_top_percent": {"Cl 3p": 97, "Sr 4d": 1, "La 5d": 1, "La 4f": 1, "the rest": 1}, "shares_within_0.3_eV_of_the_conduction_band_bottom_percent": {"La 4f": 96, "Cl 3p": 1, "Sr 4d": 1, "the rest": 1}, "shares_of_the_highest_filled_state_percent": {"Cl 3p": 98, "La 4f": 2, "the rest": 1}, "shares_of_the_lowest_empty_state_percent": {"La 4f": 98, "Sr 4d": 1, "the rest": 1}}, "structure": {"cell": {"a": 7.485, "c": 12.389}, "sites": [["K", "2b", 0, 0, 0], ["Sr", "2c", "1/3", "2/3", 0.25], ["La", "2d", "2/3", "1/3", 0.25], ["Cl", "12i", 0.0091, 0.3635, 0.628]], "relaxed_in": "r²SCAN+rVV10", "starting_structure": "a calculated one from the Alexandria database"}, "ground_state": {"method": "r²SCAN+rVV10", "program": "our DFT code", "energy_above_hull_meV_per_atom": 101, "magnetic_order": "none"}, "notes_on_the_results": {"notes": ["Part of La 5d lies far down, among the s bands, which pull its lower mark down to −13.0 eV, and can pull its centre too, which comes out at −2.93 eV, so neither is given as a value.", "The highest energy at which K 3p holds most of the states is −10.73 eV, and the next band begins 8.90 eV above that."]}, "run_times": {"this_property": ["Our DFT code, r²SCAN+rVV10 single point with density of states, 2 runs (18 atoms, 48 k-points, 405-point k-mesh for the density of states): 33 to 40 s each on 16 vCPUs (Intel Xeon).", "Of these, the runs added for the analysis of the shells (methods run: r²SCAN+rVV10) used 11 vCPU-minutes.", "Of these, the runs added for the analysis of the band edges (methods run: r²SCAN+rVV10) used 8.8 vCPU-minutes.", "A calculation may also rest on runs that weren't added for it."]}}